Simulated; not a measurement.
{"formula": "Y2PtCu", "space_group": "P2_1/m", "property": "electric field gradients and quadrupole couplings", "method": {"name": "r²SCAN", "program": "dft", "known_error": "These runs use's own PAW data, which differ from the ground state's."}, "notes": ["The gradients are for atoms at rest. Vzz is the tensor's principal value of largest size. A coupling is the size of eQVzz/h, for the isotope's tabulated quadrupole moment Q (Stone, IAEA, INDC(NDS)-0833, 2021). A site's number counts its element's sites in the structure's order.", "Spin–orbit coupling is left out, which can move the gradients at and beside Pt. In our tests it moved some heavy elements' by next to nothing, and Bi's in Bi₂Se₃ by over half.", "We haven't compared a gradient at Pt with measurement, so the known error doesn't cover it."], "caution": "Some of these results are doubtful; see the notes after them.", "structure": {"cell": {"a": 5.528, "b": 4.446, "c": 7.583, "beta": 110.22}, "sites": [["Y", "2e", 0.2211, 0.25, 0.4341], ["Y", "2e", 0.2244, 0.25, 0.9276], ["Pt", "2e", 0.6528, 0.25, 0.2866], ["Cu", "2e", 0.6554, 0.25, 0.7904]], "relaxed_in": "r²SCAN", "starting_structure": "a calculated one from the Open Quantum Materials Database"}, "values": {"sites": {"Y1": {"Vzz_1e21_V_per_m2": -0.92, "asymmetry": 0.8}, "Y2": {"Vzz_1e21_V_per_m2": 2.6, "asymmetry": 0.24}, "Pt": {"Vzz_1e21_V_per_m2": -18.9, "asymmetry": 0.41, "Vzz_axis": "along b"}, "Cu": {"Vzz_1e21_V_per_m2": -3.97, "asymmetry": 0.59, "isotope": "63Cu", "quadrupole_coupling_size_MHz": 21.1, "highest_NQR_line_MHz": 11.2}}}, "ground_state": {"method": "r²SCAN", "program": "dft", "energy_above_hull_meV_per_atom": 0, "magnetic_order": "none"}, "notes_on_the_results": {"notes": ["By Löwdin's projections in the DFT code, Pt's d orbitals hold 9.05 electrons, and dxy + dx²−y² − (dxz + dyz)/2 − dz² is +0.01, with z along the axis of Vzz. These counts move charge from anions to cations, so they compare only between sites with like neighbours, and to about 0.03 electron. A positive imbalance makes Vzz more positive, but uneven p orbitals, which aren't counted, often outweigh it.", "The gradient at Pt is what is left of large parts that cancel.", "At Y1, Y2 and Cu, a coarser mesh of k-points may change the gradient by up to a quarter, or by 0.04 × 10²¹ V/m² where it is small."]}, "run_times": {"this_property": ["r²SCAN single point with electric field gradients (8 atoms, 2,288 k-points): 52 s on 16 vCPUs (Intel Xeon).", "r²SCAN single point with electric field gradients on a coarser k-mesh as a check (8 atoms, 1,080 k-points): 3.0 min on 4 vCPUs (Intel Xeon).", "r²SCAN single point (8 atoms, 528 k-points): 18 s on 16 vCPUs (AMD EPYC).", "Together these used 31 vCPU-minutes."]}}